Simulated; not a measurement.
{"formula": "RbMoO(PO4)Cl", "space_group": "P4/nmm", "property": "refractive index and optical absorption", "method": {"name": "r²SCAN+U by independent particles, moved to HSE06's gap, without excitons, local fields, phonons or spin–orbit coupling", "program": "dft", "known_error": "We have no test on magnets, and in our tests on 54 other crystals with direct gaps over 1.2 eV, it missed the refractive index measured below the gap by 3% on average."}, "notes": ["In a magnet one shift for all transitions is crude, and those within an ion's own shell, which colour many such crystals, are missing.", "The onsets share the error of HSE06's gap. In our one test on a magnet of a 4d or 5d metal HSE06's gap was about 2 eV wider than the measured one, and in 44 magnetic insulators of 3d metals it missed by 0.7 eV on average.", "The remaining notes are on the crystal's structure and ground state.", "The gap in r²SCAN+U may be too narrow, but a U on Mo or W can also open a gap in a crystal that is really a metal.", "r²SCAN+U can choose the wrong magnetic order, or give one to a crystal that really has none.", "A U can give moments to a compound with one d electron that really has none, as it does the metal SrVO₃, and VO₂, whose ions really pair."], "caution": "Some of these results are doubtful; see the notes after them.", "structure": {"origin_choice": 2, "cell": {"a": 6.486, "c": 7.547}, "sites": [["Rb", "2a", 0.75, 0.25, 0], ["Mo", "2c", 0.25, 0.25, 0.4121], ["P", "2b", 0.75, 0.25, 0.5], ["O", "2c", 0.25, 0.25, 0.6321], ["O", "8i", 0.25, 0.5618, 0.3764], ["Cl", "2c", 0.25, 0.25, 0.0649]], "relaxed_in": "r²SCAN+U (U = 2.7 eV on Mo)", "starting_structure": "a calculated one from the Materials Project"}, "values": {"refractive_index_at_long_wavelengths": 1.77, "electronic_permittivity": 3.12, "refractive_index_at_589_nm": 1.81, "refractive_index_at_589_nm_by_polarisation": {"across c": 1.76, "along c": 1.91}, "birefringence_at_long_wavelengths": 0.143, "birefringence_at_589_nm": 0.155, "abbe_number": 24, "onset_of_direct_absorption_at_1_per_μm_eV": 2.94, "onset_above_band_gap_eV": 0.09, "onset_of_direct_absorption_at_10_per_μm_eV": 4.57, "direct_absorption_at_589_nm_per_μm": 0, "efficiency_of_an_ideal_solar_cell_0.5_μm_thick_by_direct_absorption_percent": 2.9}, "ground_state": {"method": "r²SCAN+U", "program": "dft", "energy_above_hull_meV_per_atom": 0, "magnetic_order": "antiferromagnetic"}, "notes_on_the_results": {"notes": ["Every transition is moved up by 0.52 eV, which makes the least direct gap 2.85 eV, as in HSE06. That is also its band gap.", "The transition across r²SCAN+U's least direct gap is forbidden or nearly so: its Kane energy 2|p|²/m is under 0.01 eV. No transition at that point up to 3.0 eV higher has a mean Kane energy of 1 eV.", "Some polarisation reaches 1 per μm at 2.92 eV, and at 4.12 eV all of them do, a spread of 1.20 eV. By axis, it is first reached at 2.93 eV across c and 4.12 eV along c. In between, the strongest absorption falls back to 0.04 per μm, at 3.44 eV.", "Up to 10 eV, the mean ε₂, smoothed, has peaks of 1.4 at 5.8 eV, 2.6 at 7.2 eV and 3.6 at 7.9 eV.", "Sunlight (AM1.5G) offers 2.7 mA/cm² above the band gap of 2.85 eV, of which a film 500 nm thick on a mirror, with no reflection at its front, absorbs 1.3. With only the radiative loss of a perfect absorber with that gap, a film's efficiency would be 2.9%.", "The order of its spins splits polarisations that the given structure makes alike, so the spread of the onsets is unsure, and the birefringence may owe something to that order."]}, "run_times": {"this_property": ["HSE06 single point with band energies (36 atoms, 16 k-points, bands at 5 k-points, spin-polarised): 73 s on 32 vCPUs (AMD EPYC).", "r²SCAN+U single point with independent-particle optics, 2 runs (36 atoms, 4×4×4 k-mesh, spin-polarised): 49 s (1 k-point for the optics, 75 empty bands) and 25 min (146 empty bands) on 16 vCPUs (AMD EPYC).", "Together these used 7.5 vCPU-hours."]}}